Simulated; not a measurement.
{"formula": "Mn4Co3", "space_group": "R-3", "property": "magnetic moments under pressure", "method": {"name": "r²SCAN, from cells of slightly less and more volume with the shape and atoms relaxed, at 0 K", "program": "dft", "known_error": "In our tests of r²SCAN on three strongly magnetic metals, the net moment's fall with pressure was within 12% of the measured one in two of them, but three times too small in YFe₂, and in 29 crystals whose d ln m/d ln V was 1 or more, another meta-GGA found no magnetic order in half, and typically differed by a factor of two in the rest."}, "notes": ["r²SCAN can give V, Cr or Mn moments that are too large, or that the real metal lacks, and may then make it far too soft. In one test, on ten metals in which a third or more of the atoms were of those elements and had at least 1 μB, three bulk moduli were 24 to 43% below the measured ones, and the rest within 18%.", "The remaining notes are on the crystal's structure and ground state.", "r²SCAN puts the magnetic metals Cr, Fe and Co too low in energy beside many of their compounds, so one that has been made can seem unstable, most of all where that element is among its competing phases.", "r²SCAN can give a metal moments that are too large, or that the real one lacks, and can choose the wrong order.", "r²SCAN's large moments on Mn made several metals' volumes over 5% too large in our tests."], "structure": {"cell": {"a": 10.756, "c": 4.986}, "sites": [["Mn", "3a", 0, 0, 0], ["Mn", "3b", 0, 0, 0.5], ["Mn", "18f", 0.0493, 0.2446, 0.1713], ["Co", "18f", 0.0484, 0.2365, 0.6704]], "relaxed_in": "r²SCAN", "starting_structure": "a calculated one from the Alexandria database"}, "values": {"log_moment_slope_with_log_volume": 0.48, "hydrostatic_bulk_modulus_GPa": 169}, "ground_state": {"method": "r²SCAN", "program": "dft", "energy_above_hull_meV_per_atom": 49, "magnetic_order": "ferrimagnetic"}, "notes_on_the_results": {"notes": ["With 2% less and more volume (steps of 0.02 in ln V), and the shape and atoms relaxed, in the same magnetic order, the pressure changes by +3.54 and −3.22 GPa, which is a bulk modulus of 169 GPa. Each 1% of volume changes a by 0.33% and c by 0.34%.", "The integral of the spin density's size, which is 2.58 μB per atom, changes by −0.97% when squeezed and by +0.95% when stretched, so d ln m/d ln V is 0.48. The net moment changes by −0.013 and +0.014 μB per formula unit."]}, "run_times": {"this_property": ["r²SCAN relaxation in a fixed cell, 5 runs (14 atoms, 640 k-points, spin-polarised): from 24 s (2 steps) to 58 s (3 steps) on 16 vCPUs, summing to 3.3 min."]}}